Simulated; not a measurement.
{"formula": "CsTl2ClF2", "space_group": "P2_1/m", "property": "effective masses", "method": {"name": "r²SCAN+rVV10 without spin–orbit coupling or phonons, as the bare bands' conductivity masses, averaged over each edge's carriers at 300 K", "program": "The DFT code and BoltzTraP2 26.3.1", "known_error": "In our tests against HSE06 with spin–orbit coupling, r²SCAN's mean masses were 8% off for the electrons of 12 semiconductors and 13% off for the holes of nine, which were mostly too light."}, "notes": ["A carrier's mass is the harmonic mean over directions.", "The distance to the next band is the least at one k-point, among the states within 0.1 eV of the edge.", "Spin–orbit coupling on its heavy atoms can change the masses markedly.", "Values are capped at 50 mₑ. A heavier mass is only rough, and the interpolation's noise can make it far too light.", "Coordinates of k are in the reciprocal axes of the conventional cell.", "The remaining notes are on the crystal's structure and ground state.", "Without spin–orbit coupling, the gap in r²SCAN+rVV10 of a halide of Tl or Pb is typically about 10% too narrow.", "With spin–orbit coupling a gap in r²SCAN+rVV10 is usually too narrow, so it needn't be nearer the real one than the gap without."], "caution": "Some of these results are doubtful; see the notes after them.", "values": {"electron_mass_mₑ": 0.95, "electron_masses_by_direction_mₑ": {"along b": 0.6, "along [10−1]": 0.96, "at 4° from [101]": 2.2}, "electron_density_of_states_mass_mₑ": 1.6, "effective_density_of_conduction_states_at_300_K_per_cm3": 5.3e+19, "conduction_bottom_at": "near k = (0, 0.2, 0.5)", "distance_to_the_next_conduction_band_eV": 0.28, "hole_mass_mₑ": 2.1, "hole_masses_by_direction_mₑ": {"along a": 1.4, "along b": 1.5, "normal to the ab plane": "over 50"}, "hole_density_of_states_mass_mₑ": 3.7, "effective_density_of_valence_states_at_300_K_per_cm3": 1.8e+20, "valence_top_at": "zone-boundary point k = (0.5, 0, −0.5)", "distance_to_the_next_valence_band_eV": 0.22}, "structure": {"cell": {"a": 7.27, "b": 6.206, "c": 7.765, "beta": 106.57}, "sites": [["Cs", "2e", 0.2065, 0.25, 0.4565], ["Tl", "2e", 0.0815, 0.25, 0.9542], ["Tl", "2e", 0.6009, 0.25, 0.1336], ["Cl", "2e", 0.6683, 0.25, 0.7606], ["F", "4f", 0.1405, 0.5074, 0.7469]], "relaxed_in": "r²SCAN+rVV10", "starting_structure": "a calculated one from the Alexandria database"}, "ground_state": {"method": "r²SCAN+rVV10", "program": "dft", "energy_above_hull_meV_per_atom": 50, "magnetic_order": "none"}, "notes_on_the_results": {"notes": ["Holes, whose edge lies at the zone-boundary point k = (0.5, 0, −0.5): 1.36 mₑ along a, 1.47 along b and 110 normal to the ab plane, with a harmonic mean of 2.10. Their density-of-states mass, with all bands and valleys, is 3.69 mₑ. At the edge's own wavevector, the next band lies 0.43 eV lower. Among the states within 0.1 eV of the edge, that vertical distance falls to about 0.22 eV.", "HSE06 puts the valence top at zone-boundary point k = (0.5, 0, 0), so the holes' masses may differ from these."]}, "run_times": {"this_property": ["r²SCAN+rVV10 single point with band energies, 5 runs (12 atoms, 30 k-points): from 14 s (bands at 55 k-points) to 28 s (bands at 320 k-points) on 16 vCPUs (Intel Xeon), summing to 1.9 min.", "r²SCAN+rVV10 single point with band energies (12 atoms, 30 k-points, bands at 1 k-point): 16 s on 4 vCPUs (Intel Xeon).", "BoltzTraP2, band interpolation and Boltzmann transport (12 atoms, 4 bands, 553 irreducible k-points): 4 s on 4 vCPUs (AMD EPYC).", "Together these used 32 vCPU-minutes."]}}